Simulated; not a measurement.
{"reaction": "MoCl4(OH) → MoCl3(OH) + Cl", "what": "Loss of Cl from tetrachloro(hydroxo)molybdenum as a radical, in the gas", "ligands": {"OH": "hydroxo"}, "about": "Each species is calculated as one uncharged molecule in vacuum, in its lowest form found, whatever its form in a real solid, liquid or vapour. Molecules are chosen to fill series, and some have never been made.", "series": ["Loss of Cl from MoCl4Z as a radical, in the gas", "Loss of Cl from MoClₙ(OH)₅₋ₙ as a radical, in the gas"], "method": {"program": "The DFT code, in Gaussian basis sets, with all electrons and scalar relativity (X2C).", "structures": "Shapes, conformers and spins were searched with the learned potential OrbMol-v2. The lowest few of each spin were then relaxed in PBE0-D3(BJ), which also gave the harmonic vibrations. That used x2c-TZVPPall on C and H, and the energies' basis on other atoms.", "energies": "Single points on those structures, each with a search for lower electronic states, in x2c-TZVPPall (quadruple zeta from K on) with added diffuse functions, and with no counterpoise correction. Open shells are unrestricted, and so is a singlet where that lowers it. Each species has the spin that is lowest in ωB97M-V, which is the main method. ωB97M(2) is a double hybrid. Its second-order term can fail badly for a partly filled d shell, above all in the first row.", "CCSD(T)": "On restricted Hartree–Fock orbitals, in x2c-TZVPPall, plus MP2's change on going to x2c-QZVPPall with added diffuse functions. Hf to Hg instead have cc-pwCVTZ-PP and cc-pwCVQZ-PP, with core potentials. The valence is correlated, with any shells just under it, and the rest is frozen. It isn't extrapolated to a complete basis.", "thermal_terms": "An ideal gas at 1 bar, of rigid rotors with PBE0-D3(BJ)'s unscaled harmonic vibrations. The entropy of modes under about 100 cm⁻¹ is damped by Grimme's formula. Only one conformer counts, so entropies and free energies of floppy molecules are rough. All the methods share these terms, and the spin–orbit shift.", "charges_and_bond_orders": "Intrinsic charges and spin populations come from the DFT code's own form of intrinsic atomic orbitals, and bond orders are Wiberg–Mayer indices in similar orbitals.", "spin_orbit_coupling": "Its shift is that of self-consistent two-component PBE0, in a triple-zeta basis with spin–orbit core potentials on heavy atoms. A light degenerate radical has its first-order lowering instead, and a free F, Cl or Br atom has its hydride's shift plus that lowering (an atom's from the DFT code's built-in PBE atom)."}, "check_against_measurements": "On 30 measured transition metals' bond enthalpies (nearly all to F, Cl or methyl, and none of them to Zr or Hf), ωB97M-V is off by a mean of 18 kJ/mol (4.8%), and passes the marks that were set beforehand. Its changes between like molecules are 23% off, and 47 of the 49 clear ones have the right sign. The other methods' mean errors are PBE0-D3(BJ) 3.7%, r²SCAN-D4 6.2%, ωB97M(2) 5.3%, CCSD(T) 3.8% on 25. CCSD(T)'s leaves out 1 case with a free Cu atom or opposed spins, withheld by a rule made after this check showed that such values can be far off.", "check_of_the_search": "Of 139 random reactions that were searched again, with 2.5 times the effort and other random starts, 0 of 263 species and 2 of 32 saddles came out over 4 kJ/mol lower. The largest fall in a barrier was 41 kJ/mol (13%). The reaction enthalpies moved by a mean of 0.1 kJ/mol (0.04%). That leaves out 1 whose repeat hadn't ended.", "products_less_reactants": {"enthalpy_at_298_K_kJ_per_mol": {"ωB97M-V": 201.0, "PBE0-D3(BJ)": 217.0, "r²SCAN-D4": 242.6, "ωB97M(2)": 221.7, "CCSD(T)": 210.7}, "agreement": "The 5 values agree on its sign. They span 42 kJ/mol, or 21% of ωB97M-V's.", "its_parts_kJ_per_mol": {"ωB97M-V electronic energy": 206.9, "spin–orbit shift": -2.7, "PBE0-D3(BJ) zero-point energy": -6.5, "heating to 298 K": 3.3}, "PBE0-D3(BJ)_entropy_at_298_K_J_per_mol_K": 142, "ωB97M-V_Gibbs_energy_at_1_bar_kJ_per_mol": {"298 K": 159, "500 K": 130, "700 K": 101}, "D3(BJ)_dispersion's_part_of_PBE0's_value_kJ_per_mol": 10.1}, "the_broken_bond_in_PBE0-D3(BJ)": {"ligand": "Cl", "distances_Å": {"Mo–Cl": 2.321}, "bond_order": 0.79, "relaxed_force_constant_N_per_m": 183, "ligand's_intrinsic_charge_e": -0.37, "ligand's_Bader_charge_e": -0.52, "electronic_energy_to_part_the_unrelaxed_fragments_kJ_per_mol": 277, "their_relaxation_afterwards_kJ_per_mol": {"the rest": -54, "the ligand": 0}}, "ceilings_on_the_rate": {"method": "A rough ceiling, as no path was searched: the equilibrium constant, times the rate at which the two products would rejoin if every collision of hard spheres 5 Å across did so, and at most kT/h. A barrier to rejoining, a change of spin or the need to line up makes the real rate lower, perhaps by powers of ten. It's the forward rate alone, in the high-pressure limit, so a small molecule at a reactor's pressure can be far slower, and a surface far faster. The rates aren't checked against measurements, and an error of 10 kJ/mol changes one 8-fold at 300 °C. The methods share their entropies, whose error can be tenfold too, and isn't in the spread.", "200 °C": {"log10_of_the_rate_per_s": {"ωB97M-V": -4.9, "PBE0-D3(BJ)": -6.7, "r²SCAN-D4": -9.5, "ωB97M(2)": -7.2, "CCSD(T)": -6.0}, "spread_across_methods_in_powers_of_ten": 4.6, "in_ωB97M-V": {"set_by": "the products' parting", "ΔH_kJ_per_mol": 201, "log10_of_the_prefactor_of_exp(−ΔH/RT)_per_s": 17.3}}, "300 °C": {"log10_of_the_rate_per_s": {"ωB97M-V": -1.1, "PBE0-D3(BJ)": -2.5, "r²SCAN-D4": -4.9, "ωB97M(2)": -3.0, "CCSD(T)": -2.0}, "spread_across_methods_in_powers_of_ten": 3.8, "in_ωB97M-V": {"set_by": "the products' parting", "ΔH_kJ_per_mol": 201, "log10_of_the_prefactor_of_exp(−ΔH/RT)_per_s": 17.3}}, "400 °C": {"log10_of_the_rate_per_s": {"ωB97M-V": 1.6, "PBE0-D3(BJ)": 0.4, "r²SCAN-D4": -1.6, "ωB97M(2)": 0.0, "CCSD(T)": 0.9}, "spread_across_methods_in_powers_of_ten": 3.2, "in_ωB97M-V": {"set_by": "the products' parting", "ΔH_kJ_per_mol": 201, "log10_of_the_prefactor_of_exp(−ΔH/RT)_per_s": 17.2}}}, "species": [{"species": "MoCl4(OH)", "name": "tetrachloro(hydroxo)molybdenum", "formula": "HCl4MoO", "spin": "doublet", "⟨S²⟩_in_ωB97M-V": 0.756, "starts_relaxed": {"by the learned potential": 24, "by DFT, until clearly higher": 5}, "in_PBE0-D3(BJ)": {"bonds_to_the_centre": [{"ligand": "Cl", "count": 1, "distances_Å": {"Mo–Cl": 2.211}, "bond_order": 1.05, "relaxed_force_constant_N_per_m": 246, "ligand's_intrinsic_charge_e": -0.2}, {"ligand": "Cl", "count": 1, "distances_Å": {"Mo–Cl": 2.321}, "bond_order": 0.79, "relaxed_force_constant_N_per_m": 183, "ligand's_intrinsic_charge_e": -0.37}, {"ligand": "Cl", "count": 1, "distances_Å": {"Mo–Cl": 2.242}, "bond_order": 0.98, "relaxed_force_constant_N_per_m": 237, "ligand's_intrinsic_charge_e": -0.26}, {"ligand": "Cl", "count": 1, "distances_Å": {"Mo–Cl": 2.278}, "bond_order": 0.92, "relaxed_force_constant_N_per_m": 223, "ligand's_intrinsic_charge_e": -0.29}, {"ligand": "OH", "count": 1, "distances_Å": {"Mo–O": 1.846}, "bond_order": 1.06, "relaxed_force_constant_N_per_m": 344, "ligand's_intrinsic_charge_e": -0.24}], "angles_degrees": {"Cl–Mo–Cl": [88, 90, 94, 96, 117, 170], "Cl–Mo–O": [85, 87, 120, 123]}, "centre's_charge_e": {"intrinsic": 1.36, "Bader": 2.23}, "centre's_intrinsic_spin_population": 0.9, "dipole_moment_D": 1.31, "highest_filled_level_eV": -7.65, "orbital_gap_eV": 2.53, "zero_point_energy_kJ_per_mol": 50.9, "entropy_at_298_K_J_per_mol_K": 414, "strongest_harmonic_infrared_bands_[cm⁻¹,km/mol]": [[392, 186], [451, 101], [536, 92], [710, 217], [830, 158]], "atoms_Å": "Mo 0.000 0.000 0.000; Cl 0.786 -1.823 -0.974; Cl -1.618 -1.138 1.213; Cl 0.943 0.607 1.941; Cl 1.357 1.449 -1.117; O -1.416 0.964 -0.690; H -2.277 0.660 -0.374"}}, {"species": "MoCl3(OH)", "name": "trichloro(hydroxo)molybdenum", "formula": "HCl3MoO", "spin": "triplet", "⟨S²⟩_in_ωB97M-V": 2.009, "spins_tried": ["singlet", "triplet"], "electronic_energies_of_other_low_spins_over_this_one_kJ_per_mol": {"broken-symmetry singlet (a mixture of spins, with ⟨S²⟩ = 1.00 in ωB97M-V)": {"ωB97M-V": 31.8, "PBE0-D3(BJ)": 33.9, "r²SCAN-D4": 37.9, "ωB97M(2)": 32.1}}, "starts_relaxed": {"by the learned potential": 30, "by DFT, until clearly higher": 12}, "in_PBE0-D3(BJ)": {"bonds_to_the_centre": [{"ligand": "Cl", "count": 3, "distances_Å": {"Mo–Cl": 2.242}, "bond_order": 0.96, "relaxed_force_constant_N_per_m": 268, "ligand's_intrinsic_charge_e": -0.33}, {"ligand": "OH", "count": 1, "distances_Å": {"Mo–O": 1.853}, "bond_order": 1.04, "relaxed_force_constant_N_per_m": 417, "ligand's_intrinsic_charge_e": -0.3}], "angles_degrees": {"Cl–Mo–Cl": [104, 115], "Cl–Mo–O": [102, 114]}, "centre's_charge_e": {"intrinsic": 1.28, "Bader": 1.98}, "centre's_intrinsic_spin_population": 1.74, "dipole_moment_D": 1.78, "highest_filled_level_eV": -6.99, "orbital_gap_eV": 3.79, "zero_point_energy_kJ_per_mol": 44.3, "entropy_at_298_K_J_per_mol_K": 391, "strongest_harmonic_infrared_bands_[cm⁻¹,km/mol]": [[317, 120], [416, 78], [443, 95], [719, 247], [3819, 148]], "atoms_Å": "Mo 0.000 0.000 0.000; Cl -0.590 2.007 -0.807; Cl -1.215 -0.736 1.735; Cl 2.053 0.331 0.862; O 0.315 -1.279 -1.303; H 1.213 -1.603 -1.431"}}, {"species": "Cl", "name": "chlorine atom", "formula": "Cl", "smiles": "[Cl]", "spin": "doublet", "⟨S²⟩_in_ωB97M-V": 0.752}], "run_times": ["search over shapes, conformers and spins, with the learned potential OrbMol-v2, 2 runs (6 to 7 atoms): 23 to 34 s each on 4 vCPUs (AMD EPYC).", "PBE0-D3(BJ) relaxations and vibrations, in the DFT code, 3 runs (1 to 7 atoms): 5 to 2,536 s each on 4 vCPUs (AMD EPYC, Intel Xeon).", "single points in four functionals, with PBE0's charges and bond orders, in the DFT code, 4 runs (1 to 7 atoms): 7 to 173 s each on 4 vCPUs (AMD EPYC, Intel Xeon).", "PBE0 single points without and with spin–orbit coupling, in the DFT code, 3 runs (2 to 7 atoms): 3 to 79 s each on 4 vCPUs (AMD EPYC).", "CCSD(T) in a triple-zeta basis, and MP2 in a quadruple-zeta one, in the DFT code (7 atoms): 553 s on 16 vCPUs (AMD EPYC).", "CCSD(T) in a triple-zeta basis, and MP2 in a quadruple-zeta one, in the DFT code (6 atoms): 306 s on 8 vCPUs (AMD EPYC).", "CCSD(T) in a triple-zeta basis, and MP2 in a quadruple-zeta one, in the DFT code (1 atoms): 4 s on 4 vCPUs (AMD EPYC).", "PBE0-D3(BJ) single points of the two unrelaxed fragments, in the DFT code (6 atoms): 11 s on 4 vCPUs (AMD EPYC)."]}